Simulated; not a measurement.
{"formula": "ScZr2Al", "space_group": "P4/mmm", "property": "electric field gradients and quadrupole couplings", "method": {"name": "r²SCAN", "program": "dft", "known_error": "In our tests on 74 crystals, 83 quadrupole couplings of various elements lay typically 10% from the measured ones, and within 25% four times in five, though small ones can be far off."}, "notes": ["The gradients are for atoms at rest. Vzz is the tensor's principal value of largest size. A coupling is the size of eQVzz/h, for the isotope's tabulated quadrupole moment Q (Stone, IAEA, INDC(NDS)-0833, 2021)."], "caution": "Some of these results are doubtful; see the notes after them.", "structure": {"cell": {"a": 4.377, "c": 4.381}, "sites": [["Sc", "1a", 0, 0, 0], ["Zr", "2e", 0, 0.5, 0.5], ["Al", "1c", 0.5, 0.5, 0]], "relaxed_in": "r²SCAN", "starting_structure": "a calculated one from the Alexandria database"}, "values": {"sites": {"Sc": {"Vzz_1e21_V_per_m2": 0.17, "asymmetry": 0.0, "isotope": "45Sc", "quadrupole_coupling_size_MHz": 0.921, "highest_NQR_line_MHz": 0.197}, "Zr": {"Vzz_1e21_V_per_m2": -3.4, "asymmetry": 0.83, "isotope": "91Zr", "quadrupole_coupling_size_MHz": 14.5, "highest_NQR_line_MHz": 3.94}, "Al": {"Vzz_1e21_V_per_m2": -0.34, "asymmetry": 0.0, "Vzz_axis": "along c", "isotope": "27Al", "quadrupole_coupling_size_MHz": 1.2, "highest_NQR_line_MHz": 0.359}}}, "ground_state": {"method": "r²SCAN", "program": "dft", "energy_above_hull_meV_per_atom": 32, "magnetic_order": "none"}, "notes_on_the_results": {"notes": ["By Löwdin's projections, Al's p orbital along the axis of Vzz holds 0.88 electrons, and the two across it 0.89 each on average. These counts move charge from anions to cations, so they compare only between sites with like neighbours, and to about 0.03 electron. In our tests an imbalance of under 0.2 electron followed the gradient poorly.", "At Sc and Zr, a coarser mesh of k-points may change the gradient by up to a quarter, or by 0.04 × 10²¹ V/m² where it is small.", "Where the asymmetry is near 1, Vzz's sign and axis say little."]}, "run_times": {"this_property": ["r²SCAN single point with electric field gradients (4 atoms, 11,664 k-points): 10 s on 16 vCPUs (AMD EPYC).", "r²SCAN single point with electric field gradients (4 atoms, 4,394 k-points): 14 s on 4 vCPUs (AMD EPYC).", "r²SCAN single point (4 atoms, 2,420 k-points): 11 s on 4 vCPUs (AMD EPYC).", "Together these used 4.3 vCPU-minutes."]}}